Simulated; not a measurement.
{"what": "Modifying a surface, as before an etch: added HF, on a rearranged form of amorphous Ta₂O₅ with OH", "coverage": "2 HF molecules in the cell, which is 1.6 per nm²", "series": "The coverage changes, through 1, 2, 4, 6 and 8 in the cell.", "method": "Plane-wave PAW DFT in our DFT code, with a smooth cutoff centred on 570 eV, a Γ-centred 2×2 mesh, a dipole correction, and Gaussian smearing of 0.02 eV, extrapolated to zero. Slabs and gases were relaxed in r²SCAN+rVV10. RPBE, rev-vdW-DF2 and HSE06 are single points on the r²SCAN+rVV10 structures and lattice, and of those only rev-vdW-DF2 has dispersion. The cell keeps the untreated lattice, so a modified layer can be strained. Energies have no zero-point, thermal or spin–orbit terms, and none is a barrier. Each slab's energy had a search for lower electronic states, spin-polarised ones included (a lighter one in HSE06). Each gas is the lowest of a few shapes, in each functional's own lowest spin, which needn't be the measured ground state.", "starting_surface": "Ta₂₄H₁₂O₆₆, over 127.0 Å². The slab was cut from a glass that the learned potential PET-MAD-S 1.6 quenched from the melt, and that r²SCAN+rVV10 relaxed to zero stress. Its lower part is held, and carries three split water molecules. That potential placed the water, and annealed the slab, and r²SCAN+rVV10 then chose among several forms. This is one patch of 1.3 nm² of one glass, whose sites differ from each other and from other patches'. All that, and any count in its name, describes the surface as it was first made. A further search with nothing added, on learned potentials and then in DFT, found a rearranged form, which is the start here. Its energy against the first, in eV a cell, is -1.00 in r²SCAN+rVV10, -0.46 in RPBE and -0.94 in rev-vdW-DF2. Back bonds broken: 5 Ta–O. New ones: 2 Ta–O. It has 2 fewer OH and 1 more H₂O. Some H has gone into the slab, down to 3.2 Å under the first form's top cation. Atoms other than H, N, O, S and halogens that lie over 1.2 Å from the first places that they best match: 1 Ta (up to 2.4 Å). A real surface needn't have this form.", "search": "Basin hopping with short anneals, on the learned potentials PET-MAD-XS and PET-MAD-S (1.6), which have no spin, tried 4,032 structures, with the added atoms on the surface, in its bonds and beneath it. From the lowest, 200 more were tried on another learned potential. The lowest from a search that began on the surface as it was first made was a start and a candidate too. The lowest structures at a neighbouring coverage (after a further search) and with other added elements were also tried here, first on a learned potential. The structure shown was missed by this coverage's own search, and made from the lowest with another element in the added one's place. The surface's own atoms could move, but none was added or lost. A structure didn't count if a molecule had come off (but for a hydride that hydrogen bonds hold), if two like added atoms had bonded, if one lay among the held atoms, or if it stood over 6 Å above the starting top. DFT calculated 23 of them and relaxed 17, with PET-MAD-S choosing the optimiser's steps. The lowest in this cell needn't be the real surface's form, nor one that it can reach.", "known_errors": "This surface's values haven't been checked against measurements. On elemental metals, r²SCAN+rVV10 overbound 14 measured adatoms by a mean 12% of their bonds (0.41 eV), and RPBE erred by 5%. Against nine measured enthalpies of reactions among main-group gases, the bare electronic energies were off by a mean 2% (0.16 eV) in r²SCAN+rVV10, 8% in RPBE, 5% in rev-vdW-DF2 and 2% in HSE06. Against four of tungsten's fluorides, which also lack spin–orbit coupling, r²SCAN+rVV10 overbound by a mean 7% (0.9 eV). Removal energies haven't been checked against measurements, and aren't etch rates. They can jump by several eV between coverages, with how well the hole heals. Of about 1,600 whose remaining atoms another calculation also reached, a fifth were over 10% lower with the rest in its lowest known form. RPBE's removal energies can be far below the others'. In one test each on Si, TiN and HfO₂, relaxing the slabs in RPBE at its own volume raised them by 1, 5 and 19% (up to 0.65 eV), which closed under a fifth of that difference. A second search, twice as hard and from another seed, ended over 0.05 eV a cell above or below the first in 3 of 78 plain overlayers, and in 33 of 76 rebuilt layers. Those 33 differed by a median 3% of the mean reaction energy (0.04 eV), and four by over 10%. On the same structures and one k-point, VASP differed from our DFT code by a mean 0.7% in both 173 reaction energies (0.01 eV) and 100 removal energies (0.03 eV).", "lowest_structure_in_r²SCAN+rVV10": "The added atoms lie on the surface, and break none of its back bonds. Still whole: 0 of the 2 HF. Formed, and still on the surface: 2 H₂O (1 bonded to an atom of the surface).", "reaction_energies_eV (negative is downhill)": [{"reaction": "HF(g) → HF(surface, split or whole)", "mean_from_the_starting_surface": {"r²SCAN+rVV10": -1.32, "RPBE": -0.9, "rev-vdW-DF2": -1.19, "HSE06": -1.11}, "methods_on_its_sign": "they agree", "mean_from_1_to_2_in_the_cell": {"r²SCAN+rVV10": -1.22, "RPBE": -0.93, "rev-vdW-DF2": -1.13, "HSE06": -1.07}}], "taking_off_an_atom": {"about": "The energy to take one atom of the surface into the gas, alone or with ligands from within 5 Å. PET-MAD-S ranked up to 12 unlike atoms that have enough within that reach, mostly with only their own and the nearest others, and DFT relaxed what the easiest of those left behind. That had no further search, so each value is an upper bound on its reaction's energy in this cell. A lone atom was taken from a modified site. Bonds and moves are net changes, since a like atom can drop into the hole. Only these products were tried.", "from_this_surface": [{"leaves_as": "H₂O(g)", "its_unpaired_electrons_in_r²SCAN+rVV10": 0, "energy_eV": {"r²SCAN+rVV10": 0.88, "RPBE": 0.47, "rev-vdW-DF2": 0.82, "HSE06": 0.71}, "methods_on_the_sign": "they agree", "its_ligands": "It had 2 of its 2 ligands already.", "atoms_tried": 12, "largest_move_of_the_rest_Å": 0.33}]}, "the_modified_layer": {"about": "All in r²SCAN+rVV10, as means over each group. For the surface's own atoms, two numbers are the values before and after the modification. Bonds are judged by distance. A back bond joins two of the starting surface's atoms, other than H and terminal groups, and counts as broken once it's 25% longer or another atom has gone into it. ICOHP (more negative for a stronger covalent bond, and not a bond energy) and the bond order ICOBI come from our DFT code's own, still provisional projection, and compare only between bonds of the same elements. Bader's charges are left out where their basins are in doubt. Löwdin's depend on the projection, and show only trends.", "added_atoms": [{"atoms": "2 F, bonded to 1 Ta", "height_over_those_Å": 1.33, "Bader_charge_e": -0.7, "Löwdin_charge_e": -0.46, "F–Ta": {"length_Å": 1.914, "ICOHP_eV": -6.31, "ICOBI": 0.71}}, {"atoms": "2 H, bonded to 1 O", "height_over_those_Å": 0.01, "Bader_charge_e": 0.62, "Löwdin_charge_e": 0.42, "H–O": {"length_Å": 0.97, "ICOHP_eV": -9.2, "ICOBI": 0.76}}], "lowest_and_highest_added_atom_over_the_starting_top_Å": [-2.16, -0.56], "mean_distance_to_the_nearest_like_added_atom_Å": {"H": 3.74, "F": 2.65}, "the_surface's_atoms": [{"atoms": "2 O, bonded to 1 H of the added atoms", "rise_Å": -1.5, "Bader_charge_e": [-1.2, -1.23], "change_of_Löwdin_charge_e": 0.03}, {"atoms": "1 Ta, bonded to 2 F of the added atoms", "rise_Å": 0.0, "Bader_charge_e": [3.09, 3.15], "change_of_Löwdin_charge_e": 0.09, "back_bonds_an_atom": {"before": 4.0, "kept": 4.0}, "kept_back_bonds": {"to": "O", "length_Å": [1.994, 1.977], "ICOHP_eV": [-5.85, -6.07], "ICOBI": [0.702, 0.741]}}], "broken_back_bonds_in_the_cell": 0, "held_by_hydrogen_bonds_alone": {"H₂O": 1}}, "levels_eV": {"about": "The edges are the highest filled and lowest empty levels on the mesh, from the vacuum over the top face. The whole slab's are often states of its untreated back, so the upper half's take only levels with a third or more of their weight above about the starting slab's middle, and can jump by 1 eV or more as a level crosses that share. They are a thin slab's, which may be surface states, and aren't the bulk's ionisation energy or electron affinity.", "edges": {"r²SCAN+rVV10": {"before": {"whole_slab": [-7.5, -3.76], "upper_half": [-7.5, -3.62]}, "after": {"whole_slab": [-7.77, -4.08], "upper_half": [-7.77, -3.92]}}, "HSE06": {"before": {"whole_slab": [-8.31, -3.5], "upper_half": [-8.31, -3.35]}, "after": {"whole_slab": [-8.58, -3.82], "upper_half": [-8.58, -3.64]}}}, "rise_of_the_vacuum_level_over_the_held_atoms'_potential": {"r²SCAN+rVV10": 0.3, "RPBE": 0.3, "rev-vdW-DF2": 0.3, "HSE06": 0.29}}, "other_structures": {"others_that_r²SCAN+rVV10_relaxed_to_within_0.01_to_0.2_eV_a_cell": 0, "some_with_other_sites_or_bonds (which needn't be the next lowest)": [{"r²SCAN+rVV10_energy_above_this_one_eV_a_cell": 0.33, "added_atoms": "2 F bonded to 1 Ta; 2 H bonded to 1 O. Broken bonds of the surface's own: 3. New ones: 1."}, {"r²SCAN+rVV10_energy_above_this_one_eV_a_cell": 0.4, "added_atoms": "2 F bonded to 1 Ta; 2 H bonded to 1 O. Broken bonds of the surface's own: 4. New ones: 2."}]}, "structure": {"about": "Relaxed in r²SCAN+rVV10, in Cartesian Å, and without its 69 deepest atoms.", "cell": [[11.128, 0.0, 0.0], [-0.443, 11.412, 0.0], [0.0, 0.0, 32.0]], "added": ["F 4.89 0.34 13.99", "F 6.90 10.79 13.71", "H 2.88 4.91 12.45", "H 1.78 1.34 12.39"], "others": ["H 2.97 1.83 13.22", "O 2.11 2.11 12.88", "H 8.41 11.13 12.80", "O 4.62 9.23 12.55", "Ta 5.40 11.03 12.52", "H 2.05 3.57 12.21", "H 10.23 0.05 12.00", "H 0.81 10.38 12.00", "O 2.14 4.54 11.94", "O 8.83 11.32 11.94", "O 6.64 1.32 11.87", "O 0.97 11.19 11.51", "O 5.73 6.91 11.44", "O 4.34 0.07 11.35", "O 8.43 6.05 11.28", "O 6.54 10.17 11.13", "Ta 4.27 8.18 11.00", "O 0.24 6.64 11.00", "O 6.57 4.04 10.96", "O 3.15 6.62 10.94", "O 8.97 8.75 10.84", "O 2.62 9.16 10.73", "O 9.13 2.88 10.55", "Ta 6.75 5.80 10.41", "Ta 7.19 2.24 10.36", "Ta 2.50 10.98 10.23", "Ta 9.67 7.10 10.22", "Ta 1.69 5.76 10.11", "Ta 8.08 10.34 10.09", "O 0.78 3.95 9.83", "O 2.49 1.45 9.80", "O 9.86 11.08 9.64", "O 7.83 0.67 9.50"]}, "run_times": ["r²SCAN+rVV10 relaxation of the starting surface in our DFT code, with other functionals' single points, 2 runs (102 atoms): 768 to 1,795 s each on 16 vCPUs (AMD EPYC, AMD EPYC 9755).", "r²SCAN+rVV10 relaxations of a gas in our DFT code, with other functionals' single points, 2 runs (2 to 3 atoms): 800 to 1,851 s each on 8 vCPUs (AMD EPYC).", "relaxations with the treatment undone, on the learned potential PET-MAD-S (1.6): 46 s on 16 vCPUs (AMD EPYC 9755).", "HSE06 single points in our DFT code, from r²SCAN+rVV10's states, 2 runs (102 to 106 atoms): 68 to 112 s each on one H100.", "basin hopping on the learned potentials PET-MAD-XS and PET-MAD-S (1.6), 4 runs (106 atoms): 1,077 to 1,582 s each on 16 vCPUs (AMD EPYC, Intel Xeon).", "random changes to structures, with no calculation: 6 s on 4 vCPUs (Intel Xeon).", "relaxations with a learned potential, and not DFT, 5 runs (106 atoms): 2 to 34 s each on one shared H100.", "r²SCAN+rVV10 relaxations of a coverage's candidates in our DFT code, with other functionals' single points, 3 runs (106 atoms): 1,331 to 6,344 s each on 16 vCPUs (AMD EPYC 9755, Intel Xeon 6975P-C).", "r²SCAN+rVV10 relaxations of the surfaces that products leave behind, in our DFT code, with other functionals' single points (103 atoms): 2,164 s on 16 vCPUs (AMD EPYC 9755)."]}